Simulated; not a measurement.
{"material": "amorphous Ti₆₅Pb₁₉Nb₁₆ oxide", "nominal_atomic_percent": {"Nb": 5.54, "O": 65.4, "Pb": 6.57, "Ti": 22.49}, "how_its_cells_were_made": "The learned potential PET-MAD-S 1.6 cooled 6 melts of about 100 atoms (starting temperature 2900 to 3800 K) at 65 to 83 K/ps, with its pressure corrected to DFT's, to 45% of their starting temperature, and then to 300 K in a few ps. VASP, in r²SCAN+rVV10 without spin, then relaxed each glass's atoms and volume at 0 K. Springs kept the hot anions from pairing. So fast a quench leaves more disorder than a real glass has, and the composition may really crystallise or unmix.", "cell": "Number 6 of 6. One cell's values scatter about the glass's.", "atoms_in_the_cell": {"Nb": 6, "O": 67, "Pb": 6, "Ti": 23}, "structure": {"method": "A learned potential's quench, last relaxed in r²SCAN+rVV10 by our DFT code.", "cubic_cell_side_angstrom": 10.79, "positions_angstrom": {"Nb": [[2.97, 2.01, 10.21], [1.32, 1.94, 6.87], [3.09, 2.15, 3.93], [2.48, 7.38, 2.77], [4.99, 0.82, 8.1], [2.66, 6.68, 7.77]], "O": [[0.09, 3.15, 6.61], [0.62, 7.35, 3.14], [7.73, 4.88, 5.3], [2.9, 6.15, 3.98], [4.84, 1.09, 10.18], [3.82, 8.56, 1.93], [7.54, 7.92, 4.48], [7.28, 2.55, 4.31], [4.79, 2.96, 3.79], [3.34, 0.42, 7.4], [10.16, 6.91, 0.29], [2.93, 2.73, 5.9], [5.75, 9.93, 8.69], [4.19, 2.7, 8.56], [7.37, 4.86, 8.68], [6.74, 5.22, 2.94], [9.04, 1.18, 2.59], [7.25, 10.49, 4.03], [0.37, 10.66, 2.49], [2.85, 0.76, 2.55], [6.18, 1.34, 6.88], [2.43, 9.09, 3.91], [9.57, 4.76, 3.26], [5.06, 8.72, 4.26], [8.01, 5.75, 0.46], [10.14, 2.59, 4.17], [9.75, 3.85, 9.51], [2.12, 6.44, 1.07], [1.08, 8.9, 0.96], [3.91, 2.78, 0.94], [0.44, 0.33, 7.52], [1.34, 2.06, 0.54], [5.57, 6.78, 10.39], [5.45, 6.18, 5.18], [1.6, 2.59, 8.74], [4.41, 5.51, 8.21], [9.08, 6.98, 2.46], [1.0, 5.82, 9.11], [6.64, 7.73, 1.7], [9.16, 8.99, 7.11], [6.77, 9.44, 6.34], [9.82, 6.53, 5.33], [4.46, 0.57, 4.44], [5.57, 10.42, 2.32], [2.69, 7.69, 9.43], [1.32, 1.07, 4.94], [8.78, 3.57, 1.22], [0.53, 4.55, 0.88], [9.9, 9.44, 4.18], [7.22, 2.33, 9.97], [2.24, 3.51, 2.96], [0.11, 8.57, 9.13], [2.43, 4.99, 6.88], [1.21, 7.34, 6.85], [2.64, 4.16, 10.32], [3.9, 7.86, 6.79], [5.44, 3.81, 6.24], [9.15, 0.58, 5.57], [10.42, 0.17, 10.36], [6.52, 1.97, 1.94], [6.08, 4.25, 0.23], [8.37, 10.71, 8.71], [4.26, 5.41, 1.75], [6.55, 7.35, 7.58], [7.93, 8.24, 9.72], [2.52, 0.12, 10.39], [8.95, 9.21, 1.45]], "Pb": [[9.79, 6.75, 7.66], [4.41, 8.92, 10.53], [8.14, 2.6, 6.57], [8.22, 0.4, 0.45], [0.87, 5.03, 4.85], [2.02, 9.49, 6.12]], "Ti": [[1.01, 7.57, 10.46], [6.08, 1.15, 3.62], [3.8, 10.06, 3.12], [6.1, 4.52, 4.59], [10.14, 10.16, 8.63], [5.58, 7.79, 5.88], [8.71, 2.91, 3.03], [6.49, 8.93, 3.16], [0.73, 4.16, 9.81], [1.04, 0.27, 0.75], [8.54, 6.23, 4.18], [5.71, 2.47, 0.43], [7.36, 9.21, 8.14], [8.31, 7.65, 0.6], [10.33, 0.77, 4.02], [6.05, 6.08, 8.81], [8.45, 9.67, 5.41], [9.67, 5.32, 1.48], [2.64, 4.56, 1.31], [10.45, 8.8, 2.51], [3.98, 3.92, 7.18], [8.01, 3.95, 10.18], [5.95, 5.8, 1.32]]}}, "density": {"method": "The volume that VASP's r²SCAN+rVV10 gave after the learned potential's quench.", "known_error": "It was 4% from the measured density (root mean square) in 45 oxide glasses and dense films.", "g_per_cm3": 5.25}, "thermal_conductivity": {"method": "Calculated by the harmonic theory of Allen and Feldman, in r²SCAN+rVV10 without spin, by our plane-wave PAW DFT code. That relaxed the cell's atoms again at its volume, to 0.003 eV/Å, and found its force constants by perturbation theory, at 500 eV and Γ. They were interpolated to 4×4×4 wavevectors, with the long-ranged forces of the Born charges. A mode's diffusivity sums its couplings to the others by the heat flux, and we gave that sum's delta function a Gaussian's standard deviation of 1.1 meV, which is four spacings of the lower half of the modes. The modes have Bose–Einstein statistics, and the structure is frozen at every temperature. Anharmonicity, the long free paths of sound waves, any electrons' heat and a film's interfaces are left out.", "known_error": "It usually reads low, and it failed its check on films. For about 55 bulk oxide glasses at room temperature, it gave a median 0.8 of the measured value, and 0.65 to 1.1 for eight in ten. About a quarter of those were measured as diffusivities, which we multiplied by our own heat capacities. For 19 oxide and nitride films the median was 0.8 too, but that range was 0.5 to 1.6, and it predicted the changes between one laboratory's films no better than assuming none. In–Zn and In–Ga–Zn oxides read 0.45 to 0.75, and no oxide of Hf or Zr could be checked. Other temperatures are nearly unchecked, and the cold values can be much lower still, as Si₃N₄'s was at 100 K.", "at_300_k_w_per_m_k": 0.931, "along_x_y_and_z_at_300_k_w_per_m_k": [0.981, 0.94, 0.871], "by_temperature_w_per_m_k": {"100 K": 0.422, "150 K": 0.616, "200 K": 0.757, "250 K": 0.858, "300 K": 0.931, "400 K": 1.02, "500 K": 1.07, "600 K": 1.1}}, "dielectric_response": {"method": "Perturbation theory in r²SCAN+rVV10 by our DFT code, on a shifted 2×2×2 mesh, with the ions' part from the harmonic modes at Γ. One soft mode can dominate that part in a cell.", "known_error": "These weren't themselves checked against measurements. In 356 oxide cells both constants were a median 2% above those of a method in VASP, whose static constant erred by about 25% against measured oxides. That one was 1.6 to 1.8 times too high for five of nine films with much La or Zr, and only 0.4 to 0.6 of the four highest measured constants, those of Nb₂O₅, SrTa₂O₆, LaLuO₃ and a bismuth borate.", "electronic_dielectric_constant": 5.5, "static_dielectric_constant": 31.5, "mean_born_charges_e": {"Nb": 5.87, "O": -2.64, "Pb": 3.58, "Ti": 5.22}}, "run_times": ["r²SCAN+rVV10 relaxation, perturbation theory with a field and Allen–Feldman sums in our DFT code (102 atoms): 732 s on 16 vCPUs (AMD EPYC)."]}